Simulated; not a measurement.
{"formula": "Cu2MgSiSe4", "space_group": "Pmn2_1", "property": "point defect", "of": {"defect": "Al on Si's site"}, "method": {"name": "r²SCAN supercell at one k-point, searched from several starting structures in PBEsol, corrected for its size, and set against HSE06's band edges, with the energies of the states that are stable or nearly so from a larger supercell of 160 atoms", "program": "VASP 6.6.1, with our DFT code for the band edges and the permittivity, and pydefect 0.10.1 for the correction", "known_error": "Twenty-four acceptors' levels were 0.26 eV from measured ones on average, and mostly too deep; formation energies were 0.5 eV off for Schottky and Frenkel pairs, nearly all in halides, and a like calculation of neutral oxygen vacancies was 0.8 eV off; those tests had no larger supercell, with which 21 acceptors' error fell from 0.22 to 0.16 eV."}, "notes": ["Charges from +1 to −1 were calculated, in a supercell of 64 atoms whose images lie 12.3 Å apart. There, at one mean-value k-point, away from Γ, VASP relaxed 13 defect structures with PBEsol, and then, with r²SCAN, the best at each charge that the defect held. A relaxation stops, often at its first step in the second functional, once it is predicted to gain under 4 meV more in the first or 8 meV in the second, and that gain is counted. One that runs out of steps may have up to 50 meV left. The size correction (after Kumagai and Oba) uses a static permittivity of 8.8 to 9.3 by axis.", "Only the nearest neighbours are listed, so longer bonds may be left out.", "The remaining notes are on the crystal's structure and ground state.", "r²SCAN puts Cu's and Ag's filled d levels too high, so such a compound's gap is typically 0.6 to 1.1 eV too narrow, and can close."], "values": {"host_band_gap_eV": 2.1, "stable_charges": [0, -1], "transition_levels": [{"charges": "0/-1", "above_valence_band_eV": 0.11, "below_conduction_band_eV": 1.99, "kind": "shallow acceptor"}], "formation_energy_with_fermi_level_at_valence_band_top_eV": {"0": 0.91, "-1": 1.02}, "formation_energy_with_fermi_level_in_mid_gap_eV": -0.03, "growth_for_these_energies": {"favours_the_defect": "most", "chemical_potentials_from_elements_at_0_K_eV": {"Al": -1.83, "Si": -0.53}, "in_equilibrium_with": ["the phases into which the crystal would decompose, in its place", "elemental Cu", "solid Mg₂SiSe₄ from the Materials Project", "solid MgSe from the Materials Project", "solid CuAlSe₂ from the Materials Project"]}}, "structure": {"cell": {"a": 7.955, "b": 6.782, "c": 6.514}, "sites": [["Cu", "4b", 0.2474, 0.177, 0], ["Mg", "2a", 0, 0.3461, 0.4889], ["Si", "2a", 0, 0.6764, 0.9913], ["Se", "2a", 0, 0.3533, 0.8868], ["Se", "2a", 0, 0.6967, 0.344], ["Se", "4b", 0.2315, 0.8409, 0.8678]], "relaxed_in": "r²SCAN", "starting_structure": "a measured one from the Crystallography Open Database"}, "ground_state": {"method": "r²SCAN", "program": "our DFT code", "energy_above_hull_meV_per_atom": 14, "magnetic_order": "none"}, "notes_on_the_results": {"notes": ["Aligned by the mean electrostatic potential, HSE06's valence-band top lies 0.65 eV below r²SCAN's, and its conduction-band bottom 0.11 eV above r²SCAN's, whose gap is 1.34 eV with the supercell's settings. Unless it is said below, a deep level stays put while those edges move, so its depth changes by that edge's shift.", "With r²SCAN, VASP also relaxed the states that are stable or nearly so in a larger supercell, of 160 atoms whose images lie 15.9 Å apart, and corrected them likewise. That changed their energies by 0.00 eV at −1. The results include those changes, while the structures and any other state's energy are the first cell's. Counting from the valence-band top, the first cell alone gave (0/−1) shallow, about 0.11 eV from the valence-band top by a hydrogen-like model.", "The level (0/−1) is shallow: no deeper state of its hole was found by a search that began in PBEsol, and a hydrogen-like model with a calculated band mass of 0.65 free-electron masses binds it by roughly 0.11 eV.", "At a charge of −1, it has 4 Se at 2.37 Å, where Si had 4 Se at 2.30 Å.", "These energies put the crystal 14 meV per atom above its competing phases of other formulas, which is within the functional's error, so it is taken as level with them, which narrows the chemical potentials' range or fixes them.", "With the Fermi level less than 1.08 eV below the conduction-band bottom its energy is below zero, so it would form until it had pushed the Fermi level back."]}, "run_times": {"this_property": ["Our DFT code, r²SCAN single point (16 atoms, 36 k-points): 23 s on 4 vCPUs (AMD EPYC).", "Our DFT code, HSE06 single point with band energies (16 atoms, 54 k-points, bands at 5 k-points): 5.0 min on 16 vCPUs (AMD EPYC).", "Our DFT code, r²SCAN single point with band energies (16 atoms, 54 k-points, bands at 4 k-points): 20 s on 4 vCPUs (AMD EPYC).", "Our DFT code, r²SCAN DFPT Γ-point phonons, permittivity and Born charges with their ground state (16 atoms, 72 k-points, further k-points of its own for the field's response): 10 min on 4 vCPUs (Intel Xeon 6975P-C).", "pydefect, finite-size charge corrections, 13 runs: 2 to 4 s each on 4 vCPUs (AMD EPYC), summing to 35 s.", "Its runs, timed or not, include those on the perfect crystal, and any on an element, but not those behind its hull of competing phases."]}}